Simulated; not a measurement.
{"formula": "MgRhPd14", "space_group": "Amm2", "property": "relaxed structure and formation energy", "method": {"name": "r²SCAN", "program": "dft", "known_error": "On alloys and other crystals with few anions or none in our tests, it missed measured formation enthalpies by 0.05 eV per atom and volumes by 1.5% on average. Its competing phases and elements may have used any of our builds. Put on one zero, their energies agreed within 0.13 meV per atom in nine of ten, but about one magnetic run in fifty ended in another state."}, "notes": ["A learned potential took the relaxation's first steps, and DFT finished it. No distortion of lower symmetry was looked for, except any that an order of spins or orbitals brings, so the crystal may be unstable against one.", "The hull is built from a list of measured and predicted phases of these elements, in the same method. Most of those were relaxed by a learned potential and then loosely by DFT, which in a few left the potential's cell as it was.", "In our tests the cohesive energies of 22 transition metals missed by 0.4 eV per atom on average, and a compound carries its elements' errors in proportion.", "The states at the Fermi level are averaged over about 0.1 eV.", "A label such as Pd1 counts that element's sites, in the structure's order.", "The formation energy is relative to hcp Mg, fcc Rh and fcc Pd (ferromagnetic in r²SCAN, unlike the real metal; the moments lower that metal by about 10 meV per Pd atom).", "Our list of phases has no other structure of this formula, so none was compared.", "The calculation leaves out spin–orbit coupling, which is strong on Rh, and can change or remove the moments, and with them the order and any gap.", "r²SCAN can give a metal moments that are too large, or that the real one lacks, and can choose the wrong order."], "values": {"formation_energy_eV_per_atom": -0.095, "energy_above_hull_meV_per_atom": 37, "cohesive_energy_eV_per_atom": 4.13, "band_gap_eV": 0.0, "states_at_fermi_level_per_eV_per_atom": 1.1, "unenhanced_sommerfeld_coefficient_mJ_per_K2_per_mol_of_atoms": 2.6, "density_g_per_cm3": 11.22, "volume_Å3_per_atom": 14.96, "magnetic_order": "ferromagnetic", "kind_of_order_is_decided_in_this_method": true, "net_moment_μB_per_formula_unit": 5.87, "dimensions_of_bonding": 3, "is_polar": true, "nearest_neighbours_Å": {"Mg–Pd": 2.74, "Pd–Pd": 2.74, "Rh–Pd": 2.74}, "neighbours": {"Mg": "10 Pd (4 at 2.74, 2 at 2.75 and 4 at 2.77 Å) and 2 Rh at 2.76 Å [anticuboctahedron]", "Rh": "10 Pd (8 at 2.74 and 2 at 2.78 Å) and 2 Mg at 2.76 Å [anticuboctahedron]", "Pd1, Pd2 and Pd6": "12 Pd at 2.76 to 2.80 Å [anticuboctahedron]", "Pd3": "1 Rh at 2.74 Å and 11 Pd at 2.74 to 2.80 Å [cuboctahedron]", "Pd4": "11 Pd at 2.75 to 2.78 Å and 1 Mg at 2.77 Å [cuboctahedron]", "Pd5": "2 Rh at 2.74 and 2.78 Å, 8 Pd (4 at 2.75, 2 at 2.76 and 2 at 2.77 Å) and 2 Mg at 2.75 and 2.77 Å [anticuboctahedron]", "Pd7": "1 Rh at 2.74 Å, 1 Mg at 2.74 Å and 10 Pd at 2.74 to 2.80 Å [cuboctahedron]"}, "lowest_mixture_of_other_formulas": [{"formula": "MgPd7", "space_group": "Fm-3m", "share_of_atoms": 0.5, "formation_energy_eV_per_atom": -0.263, "structure_is_by_analogy": true}, {"formula": "Pd", "share_of_atoms": 0.438}, {"formula": "Rh", "share_of_atoms": 0.062}], "energy_above_that_mixture_meV_per_atom": 37}, "structure": {"cell": {"a": 9.064, "b": 5.528, "c": 9.555}, "sites": [["Mg", "2a", 0, 0, 0], ["Rh", "2a", 0, 0, 0.4992], ["Pd", "2b", 0.5, 0, 0.1657], ["Pd", "2b", 0.5, 0, 0.665], ["Pd", "4c", 0.2472, 0, 0.3339], ["Pd", "4c", 0.2497, 0, 0.8335], ["Pd", "4d", 0, 0.2501, 0.7513], ["Pd", "4e", 0.5, 0.2499, 0.9154], ["Pd", "8f", 0.2461, 0.2494, 0.5822]], "relaxed_in": "r²SCAN", "before_relaxation": {"source": "a calculated one from the Alexandria database", "space_group": "Amm2", "cell": {"a": 9.152, "b": 5.587, "c": 9.596}, "sites": [["Mg", "2a", 0, 0, 0], ["Rh", "2a", 0, 0, 0.4993], ["Pd", "2b", 0.5, 0, 0.1624], ["Pd", "2b", 0.5, 0, 0.662], ["Pd", "4c", 0.2473, 0, 0.3324], ["Pd", "4c", 0.2495, 0, 0.8319], ["Pd", "4d", 0, 0.2497, 0.7513], ["Pd", "4e", 0.5, 0.2499, 0.9123], ["Pd", "8f", 0.2463, 0.2495, 0.5808]]}}, "run_times": {"relaxation_and_ground_state": ["The learned potential PET-MAD, first guess at the structure, which DFT may not use (16 atoms): 17 s on 4 vCPUs (AMD EPYC).", "r²SCAN single point, 2 runs (16 atoms): 48 s (48 k-points, spin-polarised) and 51 s (180 k-points, light settings) on 4 vCPUs (Intel Xeon).", "r²SCAN single point, 13 runs (spin-polarised): from 15 s (16 atoms, 180 k-points, light settings) to 5.3 min (32 atoms, 384 k-points) on 16 vCPUs, summing to 22 min.", "r²SCAN relaxation, 2 runs (spin-polarised, 5 steps): 26 s (16 atoms, 180 k-points) and 3.4 min (32 atoms, 384 k-points) on 16 vCPUs (AMD EPYC).", "r²SCAN single point, 2 runs (32 atoms, 96 k-points, spin-polarised, light settings): 1.9 to 6.1 min each on 16 vCPUs.", "r²SCAN single point with band energies (16 atoms, 1,008 k-points, bands at 188 k-points, spin-polarised): 3.2 min on 16 vCPUs (Intel Xeon).", "Together these used 10 vCPU-hours."]}}